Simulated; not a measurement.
{"material": "amorphous Si₂₁Se₇₉", "family": "infrared chalcogenide glasses", "design": {"base": "Se", "second": "Si", "second_percent": 21, "third": null, "third_percent": 0, "fourth": null, "fourth_percent": 0}, "nominal_atomic_percent": {"Se": 79.0, "Si": 21.0}, "method": "One cell of this glass, which learned potentials quenched from the melt and DFT then relaxed. One cell's values scatter about the glass's. The melts were cooled under a load, which was chosen to bring six trial glasses near their measured densities. So fast a quench leaves more disorder than a real glass has, and the composition may really crystallise or unmix. VASP then calculated the cells in r²SCAN+rVV10 at one k-point, without spin. A cell counts as relaxed if no force is over 0.15 eV/Å. A learned potential proposes how the ions follow a strain or a field, and directions in which it slides are pinned. That can leave one cell's modulus a fifth too high. The moduli are Voigt's averages, an upper bound. Neighbours are counted within 0.4 Å of the sum of their covalent radii but not across four-membered rings, and their means are over the atoms. The mean bond length averages each kind of bond's median. The formation energy is from the elements' crystals and molecules, whose runs had their own cutoff and k-meshes, with no correction. The electrons' responses are plain r²SCAN's. The spectrum is of independent electrons on a finer mesh, with the empty bands raised by HSE06's shift. Tauc's line is fitted where α is 100,000 to 400,000 per cm. The index is at 1550 nm, from that spectrum alone. The index leaves out the defects' absorption, below the Tauc gap or under 0.25 eV in r²SCAN. A nearly gapless cell's index can be a fifth from the others'.", "check_against_measurements": {"summary": "Against measurements on chalcogenide films and glasses, this method's mean error, and its root-mean-square error in a change, were: density 3% low and 4% (32 cases, and 1 with no value); Young's modulus 14% low and 20% (32 cases); index 7% high and 11% (18 cases); dielectric constant κ 4% high and 24% (8 cases, and 2 with no value); Tauc gap 22% low and 29% (27 cases). Over amorphous materials of all sorts, they were 1% high and 2% for 50 bond lengths, and 1% high and 13% for 53 coordination numbers. Between like materials the Tauc gap did no better than predicting no change. There were too few cases to judge dielectric constant κ. No formation energy or thermal conductivity was compared.", "properties": {"density": {"bar": "met", "least_change_taken_as_resolved": "10%"}, "Young's modulus": {"bar": "missed, with an error in a change of 20%, against a bar of 13% and 44% for predicting no change", "least_change_taken_as_resolved": "22%"}, "refractive index": {"bar": "missed, with an error in a change of 11%, against a bar of 3.5% and 22% for predicting no change", "least_change_taken_as_resolved": "13%"}, "mean bond length": {"bar": "missed, with an error in a change of 2.7% among films, against a bar of 2% and 22% for predicting no change", "least_change_taken_as_resolved": "4%"}, "mean coordination number": {"bar": "missed, with an error in a change of 13% (15% among films), against a bar of 10% and 69% for predicting no change", "least_change_taken_as_resolved": "17%"}}, "failed": {"Tauc gap, between like materials": "an error in a change of 29%, against a bar of 9% and 24% for predicting no change"}}, "atoms_in_the_cell": {"Se": 79, "Si": 21}, "density_g_per_cm3": 3.671, "youngs_modulus_gpa": 11.611, "mean_coordination": 2.44, "mean_bond_length_angstrom": 2.317, "formation_energy_ev_per_atom": -0.217, "static_dielectric_constant": 6.887, "refractive_index": 2.296, "bulk_modulus_gpa": 9.773, "shear_modulus_gpa": 4.459, "electronic_dielectric_constant": 5.342, "hse06_gap_between_levels_at_gamma_ev": 2.096, "failures": [], "structure_from_the_learned_potential": {"cubic_cell_side_angstrom": 14.512, "positions_angstrom": {"Se": [[6.87, 1.37, 0.292], [11.767, 0.268, 2.414], [14.251, 6.479, 13.2], [7.326, 7.116, 14.32], [10.824, 7.545, 10.851], [7.307, 2.364, 4.357], [11.749, 0.808, 9.199], [14.418, 3.497, 8.074], [5.512, 4.257, 13.158], [5.722, 4.866, 2.167], [6.271, 12.768, 9.641], [1.149, 13.453, 2.482], [6.91, 10.828, 10.93], [5.42, 6.546, 12.915], [5.574, 11.039, 3.669], [3.761, 11.578, 7.958], [2.29, 1.231, 14.191], [14.07, 7.041, 2.423], [6.709, 7.318, 9.279], [12.797, 1.347, 5.752], [12.643, 12.39, 4.833], [3.19, 6.636, 8.574], [9.364, 9.93, 2.323], [13.002, 13.326, 8.569], [8.898, 0.306, 10.592], [8.819, 6.338, 6.253], [1.371, 13.727, 6.106], [6.373, 10.36, 5.754], [3.692, 11.5, 12.044], [4.54, 9.351, 11.411], [6.36, 4.089, 5.701], [1.62, 5.402, 14.286], [7.999, 7.312, 4.263], [0.063, 10.894, 8.086], [0.263, 6.775, 6.011], [5.84, 9.254, 2.154], [10.538, 5.047, 13.034], [5.199, 7.092, 7.452], [5.765, 3.94, 9.41], [2.336, 8.308, 11.984], [11.786, 9.253, 9.464], [2.419, 3.865, 10.939], [11.839, 4.775, 4.488], [1.623, 10.273, 0.563], [0.788, 3.935, 3.45], [4.604, 12.882, 0.772], [9.54, 13.259, 14.377], [6.582, 14.358, 11.276], [10.212, 1.915, 1.714], [12.791, 14.444, 13.171], [13.425, 3.172, 11.534], [11.549, 8.037, 14.501], [1.935, 11.46, 9.567], [11.594, 5.981, 7.963], [4.283, 3.827, 0.612], [14.308, 10.712, 4.473], [7.736, 9.392, 9.206], [13.007, 3.715, 0.739], [7.597, 13.822, 3.012], [9.572, 2.967, 7.252], [11.543, 8.552, 5.078], [1.985, 14.223, 12.385], [14.427, 11.238, 11.896], [4.314, 6.16, 3.498], [10.943, 10.946, 12.409], [6.292, 0.788, 7.412], [3.142, 2.951, 7.305], [8.713, 10.739, 5.838], [2.982, 10.165, 6.225], [4.089, 1.059, 2.948], [8.106, 9.088, 13.278], [9.872, 7.721, 1.581], [3.816, 8.044, 2.209], [12.673, 11.545, 1.148], [0.04, 6.566, 9.755], [9.667, 1.678, 12.245], [9.729, 3.875, 11.189], [10.525, 11.101, 10.102], [9.534, 14.146, 6.172]], "Si": [[2.947, 14.334, 1.391], [0.327, 4.331, 10.166], [5.41, 2.877, 7.4], [1.126, 11.448, 6.143], [9.416, 9.099, 4.435], [5.789, 0.034, 1.806], [8.161, 1.444, 6.268], [0.194, 5.025, 1.521], [0.134, 13.133, 13.188], [0.354, 12.163, 0.776], [10.954, 1.17, 7.131], [12.863, 4.642, 13.177], [13.943, 5.633, 4.206], [11.024, 6.453, 5.818], [13.834, 5.674, 7.778], [10.305, 8.773, 12.71], [11.731, 13.531, 0.497], [8.656, 0.339, 1.248], [1.837, 10.326, 12.79], [3.564, 4.399, 9.038], [13.616, 13.829, 6.394]]}}, "structure_relaxed_by_dft": {"cubic_cell_side_angstrom": 14.563, "positions_angstrom": {"Se": [[6.994, 1.475, 0.397], [11.92, 0.288, 2.465], [14.32, 6.459, 13.291], [7.324, 7.095, 14.173], [10.667, 7.798, 10.788], [7.286, 2.331, 4.482], [11.83, 0.574, 9.26], [14.389, 3.562, 8.1], [5.606, 4.236, 13.131], [5.771, 4.773, 2.169], [6.146, 12.972, 9.759], [1.166, 13.519, 2.488], [6.735, 10.913, 10.891], [5.395, 6.515, 12.781], [5.626, 11.002, 3.487], [3.78, 11.439, 8.004], [2.118, 1.262, 14.204], [14.088, 7.013, 2.447], [6.755, 7.54, 9.147], [12.871, 1.188, 5.827], [12.776, 12.358, 4.77], [3.188, 6.845, 8.694], [9.302, 9.855, 2.227], [12.963, 13.097, 8.535], [8.961, 0.171, 10.798], [8.982, 6.457, 6.375], [1.406, 13.651, 6.214], [6.384, 10.464, 5.626], [3.68, 11.446, 12.099], [4.51, 9.312, 11.387], [6.581, 4.168, 5.815], [1.613, 5.36, 14.366], [7.989, 7.284, 4.395], [0.108, 10.693, 8.054], [0.455, 6.772, 6.029], [5.894, 9.13, 2.076], [10.655, 5.086, 12.84], [5.128, 7.306, 7.442], [5.825, 4.216, 9.454], [2.339, 8.258, 12.16], [11.443, 9.607, 9.394], [2.473, 3.895, 10.937], [12.012, 4.767, 4.698], [1.64, 10.311, 0.649], [0.785, 3.906, 3.451], [4.606, 13.108, 0.667], [9.563, 13.289, 0.06], [6.625, 14.392, 11.498], [10.275, 1.894, 1.895], [12.779, 14.374, 13.219], [13.666, 3.096, 11.662], [11.446, 8.05, 14.418], [1.903, 11.307, 9.569], [11.804, 6.428, 7.996], [4.385, 3.769, 0.525], [14.435, 10.673, 4.438], [7.652, 9.661, 9.07], [12.989, 3.707, 0.734], [7.492, 13.914, 3.118], [9.766, 2.952, 7.273], [11.592, 8.581, 4.852], [1.937, 14.204, 12.475], [14.493, 11.183, 11.993], [4.3, 6.07, 3.418], [10.956, 11.098, 12.526], [6.394, 0.973, 7.686], [3.247, 3.182, 7.298], [8.745, 10.808, 5.684], [3.073, 10.11, 6.202], [4.026, 1.158, 2.926], [7.985, 9.191, 13.303], [9.784, 7.661, 1.446], [3.864, 7.948, 2.088], [12.717, 11.561, 1.229], [0.085, 6.584, 9.859], [9.787, 1.66, 12.33], [9.979, 3.738, 11.071], [10.299, 11.425, 10.287], [9.497, 14.155, 6.304]], "Si": [[2.9, 14.474, 1.353], [0.364, 4.332, 10.201], [5.512, 3.055, 7.498], [1.183, 11.377, 6.153], [9.402, 9.081, 4.365], [5.771, 0.15, 1.822], [8.224, 1.485, 6.398], [0.149, 4.996, 1.529], [0.096, 13.092, 13.27], [0.338, 12.184, 0.823], [11.024, 1.05, 7.213], [12.944, 4.611, 13.201], [14.08, 5.643, 4.268], [11.16, 6.573, 5.825], [13.972, 5.787, 7.825], [10.181, 8.953, 12.698], [11.782, 13.561, 0.582], [8.692, 0.349, 1.419], [1.843, 10.289, 12.921], [3.606, 4.596, 9.076], [13.687, 13.704, 6.422]]}}, "run_times": ["melt and quench on a learned NEP in LAMMPS, and an anneal on PET-MAD-S 1.6, 6 runs (100 atoms): 1,043 to 1,323 s each on 4 vCPUs (AMD EPYC).", "r²SCAN+rVV10 relaxation in VASP, 6 runs (100 atoms): 426 to 1,752 s each on 16 vCPUs (AMD EPYC, Intel Xeon).", "r²SCAN response to a field in VASP, 4 runs (100 atoms): 963 to 1,831 s each on 16 vCPUs (AMD EPYC, Intel Xeon).", "r²SCAN+rVV10 force constants in VASP, 4 runs (100 atoms): 584 to 815 s each on 16 vCPUs (AMD EPYC).", "r²SCAN+rVV10 elastic constants in VASP, 6 runs (100 atoms): 671 to 1,159 s each on 16 vCPUs (AMD EPYC, Intel Xeon).", "HSE06 levels in VASP, 4 runs (100 atoms): 189 to 225 s each on 16 vCPUs (AMD EPYC, Intel Xeon).", "r²SCAN optical spectrum in VASP, 4 runs (100 atoms): 489 to 670 s each on 16 vCPUs (AMD EPYC, Intel Xeon)."]}